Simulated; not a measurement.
{"formula": "SrCo4Ga8", "space_group": "I4/mmm", "property": "relaxed structure and formation energy", "method": {"name": "r²SCAN", "program": "dft", "known_error": "On magnetic metals in our tests, it missed measured formation enthalpies by 0.08 eV per atom and volumes by 2% on average. Its competing phases and elements may have used any of our builds. Put on one zero, their energies agreed within 0.13 meV per atom in nine of ten, but about one magnetic run in fifty ended in another state."}, "notes": ["A learned potential took the relaxation's first steps, and DFT finished it. No distortion of lower symmetry was looked for, except any that an order of spins or orbitals brings, so the crystal may be unstable against one.", "The hull is built from a list of measured and predicted phases of these elements, in the same method. Most of those were relaxed by a learned potential and then loosely by DFT, which in a few left the potential's cell as it was.", "In our tests the cohesive energies of 22 transition metals missed by 0.4 eV per atom on average, and a compound carries its elements' errors in proportion.", "The states at the Fermi level are averaged over about 0.1 eV.", "A label such as Ga1 counts that element's sites, in the structure's order.", "Our list of phases has no other structure of this formula, so none was compared.", "r²SCAN puts the magnetic metals Cr, Fe and Co too low in energy beside many of their compounds, so one that has been made can seem unstable, most of all where that element is among its competing phases. In our tests, the formation energies of CoSb, Co₂P, Zr₂Co, HfCo₂, FeGe, FeSi and Cr₃Si lay about 0.1 to 0.2 eV per atom above measured ones, but those of Pt's alloys with Cr or Fe (CrPt₃, FePt, FePt₃ and Fe₃Pt) lay about as far below.", "r²SCAN can give a metal moments that are too large, or that the real one lacks, and can choose the wrong order."], "caution": "Some of these results are doubtful; see the notes after them.", "structure": {"cell": {"a": 8.776, "c": 5.046}, "sites": [["Sr", "2a", 0, 0, 0], ["Co", "8f", 0.25, 0.25, 0.25], ["Ga", "8i", 0.3447, 0, 0], ["Ga", "8j", 0.2648, 0.5, 0]], "relaxed_in": "r²SCAN", "before_relaxation": {"source": "a calculated one from the Alexandria database", "space_group": "I4/mmm", "cell": {"a": 8.636, "c": 5.21}, "sites": [["Sr", "2a", 0, 0, 0], ["Co", "8f", 0.25, 0.25, 0.25], ["Ga", "8i", 0.341, 0, 0], ["Ga", "8j", 0.2697, 0.5, 0]]}}, "values": {"formation_energy_eV_per_atom": -0.204, "energy_above_hull_meV_per_atom": 96, "cohesive_energy_eV_per_atom": 3.54, "band_gap_eV": 0.0, "states_at_fermi_level_per_eV_per_atom": 0.41, "unenhanced_sommerfeld_coefficient_mJ_per_K2_per_mol_of_atoms": 0.98, "density_g_per_cm3": 7.53, "volume_Å3_per_atom": 14.95, "magnetic_order": "ferromagnetic", "kind_of_order_is_decided_in_this_method": false, "net_moment_μB_per_formula_unit": 5.38, "dimensions_of_bonding": 3, "is_polar": false, "nearest_neighbours_Å": {"Co–Co": 2.52, "Co–Ga": 2.53, "Sr–Ga": 3.02}, "neighbours": {"Sr": "12 Ga (4 at 3.02 and 8 at 3.26 Å) and 8 Co at 3.35 Å", "Co": "2 Co at 2.52 Å, 8 Ga (4 at 2.53 and 4 at 2.66 Å) and 2 Sr at 3.35 Å [icosahedron]", "Ga1": "4 Co at 2.66 Å, 9 Ga (5 at 2.69 to 2.73 and 4 at 3.18 Å) and 1 Sr at 3.02 Å", "Ga2": "4 Co at 2.53 Å, 6 Ga (2 at 2.69, 2 at 2.70 and 2 at 2.92 Å) and 2 Sr at 3.26 Å [distorted icosahedron]"}, "lowest_mixture_of_other_formulas": [{"formula": "CoGa", "space_group": "Pm-3m", "share_of_atoms": 0.615, "formation_energy_eV_per_atom": -0.189, "structure_is_from": "the Materials Project"}, {"formula": "SrGa4", "space_group": "I4/mmm", "share_of_atoms": 0.385, "formation_energy_eV_per_atom": -0.479, "structure_is_from": "the Materials Project"}], "energy_above_that_mixture_meV_per_atom": 96}, "notes_on_the_results": {"notes": ["The formation energy is relative to fcc Sr (ferromagnetic in r²SCAN, unlike the real metal; the moments lower that metal by about 8 meV per Sr atom), ferromagnetic fcc Co (lower in r²SCAN than its usual form) and α-Ga.", "The magnetic order is undecided, since the lowest states are too close to rank with confidence."]}, "run_times": {"relaxation_and_ground_state": ["The learned potential PET-OMat, first guess at the structure, which DFT may not use (13 atoms): 12 s on 4 vCPUs (AMD EPYC).", "r²SCAN single point, 6 runs: from 15 s (13 atoms, 160 k-points, light settings) to 38 s (13 atoms, 160 k-points, spin-polarised, light settings) on 4 vCPUs (Intel Xeon), summing to 2.7 min.", "r²SCAN single point, 9 runs (spin-polarised): from 11 s (13 atoms, 160 k-points, light settings) to 38 s (26 atoms, 250 k-points) on 16 vCPUs, summing to 3.0 min.", "r²SCAN relaxation, 6 runs: from 9 s (13 atoms, 180 k-points, 6 steps) to 48 s (26 atoms, 90 k-points, spin-polarised, 7 steps) on 16 vCPUs, summing to 2.5 min.", "r²SCAN single point with band energies (13 atoms, 500 k-points, bands at 140 k-points, spin-polarised): 29 s on 16 vCPUs (Intel Xeon).", "Together these used 1.8 vCPU-hours."]}}